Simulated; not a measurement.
{"material": "amorphous SiO₂/largely crystalline HfO₂ with an oxide layer of 75% La and 25% Al", "family": "dipole layers between amorphous silica and largely crystalline hafnia", "design": {"dopant": "La", "codopant": "Al", "share": 25}, "added_cations_1e14_per_cm2": {"Al": 1.81, "La": 5.44}, "method": "Learned potentials made this structure. NEP89 quenched the two films, and PET-MAD relaxed them, and then, with every mass set to 25 u, melted the middle of the stack at 5000 K, held it at 3200 K for 4.5 ps, cooled it to 1400 K in 9 ps and then to 100 K, and relaxed it. r²SCAN at 500 eV (PAW, Γ point, dipole correction) then relaxed it for up to 12 steps, towards 0.12 eV/Å. Atoms tagged 0 stayed where the potentials put them, and those tagged 2 moved as one body. The undoped stacks' and crystalline oxides' values were calculated beforehand in the DFT code, with the same PAW files. A threshold shift is the vacuum step of a blank, which is the same stack with a layer of HfO₂, less this stack's.", "check_against_measurements": "This method missed its check: for six elements, differences between mean shifts were 0.32 V off, where 0.25 was allowed and predicting no change gives 0.44. That supports a large change's direction, and not its size. The other quantities are unchecked. Measured with Al alone, in other stacks: +40 mV for each 10¹⁴/cm² (Suarez-Segovia et al., IEEE Electron Device Letters), and +0.12 V for 0.56 nm of its oxide (Zheng et al., IEEE Transactions on Electron Devices, 2022).", "limits": "There is no silicon channel, gate metal or fixed charge, and the layer was put at the interface by hand. The potentials have no explicit long-range electrostatics. PET-MAD's energies favour large dipoles more than r²SCAN's do, so it probably exaggerates differences between layers. The slab's free faces can set its gap. The melt's height is fixed by an assumed volume for each oxide, which the added thickness mostly repeats.", "note": "This is one small glass. Its step scatters from glass to glass by 0.6 to 1.2 V, depending on the layer, so only the mean of many is a prediction. A state's shares are as the DFT code divides it among the atoms, and another division would give other shares.", "zero_of_the_shifts": "The blank only adds HfO₂ to HfO₂, which should shift nothing, yet its vacuum step lies 0.26 ± 0.05 V from that of the stack with no layer, for an unknown cause. So the zero of these shifts is unsure by about that much, and those from the blank were mostly more negative than the measured ones.", "threshold_shift_of_all_cells_V": {"mean": -0.486, "standard_error": 0.073, "cells": 128, "mean_from_the_stack_with_no_layer": -0.221}, "r2SCAN": {"vacuum_step_hafnia_less_silica_eV": -1.104, "slab_gap_eV": 4.512, "highest_filled_state_shares": {"Si": 0.01, "O": 0.92, "Hf": 0.01, "La": 0.05, "Al": 0.0}, "lowest_empty_state_shares": {"Si": 0.0, "O": 0.4, "Hf": 0.59, "La": 0.01, "Al": 0.0}, "threshold_shift_V": -0.512, "largest_force_left_eV_per_angstrom": 0.22, "dopants": {"Al": {"effective_coordination_number": 4.33, "oxygen_bond_angstrom": 1.801, "share_of_its_oxygens_on_Si": 0.22, "share_of_its_oxygens_on_Hf": 0.78}, "La": {"effective_coordination_number": 5.54, "oxygen_bond_angstrom": 2.429, "share_of_its_oxygens_on_Si": 0.42, "share_of_its_oxygens_on_Hf": 0.58}}, "Si_O_Si_bridges": 42, "oxygens_on_one_Si": 12, "O_O_bonds": 0}, "structure_from_the_learned_potentials": {"cell_angstrom": [10.5, 10.5, 29.0], "elements": "Si O Si O O O O O O Si O O O O Si Si O Si O Si O O O O Si O Si Si O O Si O O Si Si Si O O O Si O Si O O O Si Si Si Si O O O O O O O O O O O Si Si O O Si O O Si O O O O Hf O O O O O O O O O O O Hf Hf Hf O Hf O O O O O Hf Hf O O Hf O Hf O O O Hf O O O O Hf Hf O O Hf O O O O Hf Hf O O Hf Hf O O Hf O O Hf O O O Hf Hf O O O Hf O Hf O Hf O La O La O Al O Al La O O O O La O La O O O O La", "tags": "11101010110010101110000110000110000010011010110111100110111000100001110011112122211211121222111221212222121122212221211121121112211112211221222211111111111111111111", "positions_angstrom": [[6.866, 7.113, 13.135], [10.37, 1.049, 10.313], [1.344, 8.501, 10.713], [9.895, 1.526, 6.147], [8.639, 9.816, 16.1], [2.95, 8.216, 5.425], [1.716, 7.202, 11.616], [3.954, 6.67, 8.85], [7.949, 2.622, 16.099], [10.347, 0.511, 11.903], [7.539, 0.433, 5.378], [5.524, 9.154, 5.35], [0.136, 8.152, 9.674], [8.316, 4.594, 7.79], [6.864, 8.022, 10.132], [4.426, 3.384, 8.673], [6.569, 8.253, 14.311], [7.179, 4.901, 8.972], [1.944, 2.408, 10.378], [0.412, 2.685, 6.69], [1.203, 8.597, 7.336], [1.874, 0.763, 8.314], [1.94, 2.366, 6.274], [7.462, 4.079, 10.319], [9.36, 5.084, 13.037], [10.326, 4.081, 6.125], [7.068, 9.426, 5.82], [8.041, 10.284, 8.42], [0.317, 2.795, 8.319], [5.321, 8.509, 10.004], [3.076, 3.091, 11.238], [9.375, 7.399, 7.37], [2.1, 6.208, 6.919], [9.219, 7.242, 5.753], [4.06, 9.236, 6.079], [2.875, 1.327, 7.124], [9.819, 0.816, 18.126], [3.12, 4.274, 8.344], [8.546, 5.795, 5.428], [0.863, 5.876, 15.146], [7.099, 6.586, 9.308], [1.636, 7.568, 6.146], [10.21, 5.04, 14.427], [5.764, 4.244, 8.319], [1.313, 4.931, 16.406], [5.54, 9.29, 15.077], [8.265, 1.59, 6.255], [4.031, 8.281, 9.095], [1.362, 5.692, 11.146], [4.436, 3.096, 10.298], [7.693, 9.466, 9.807], [0.289, 7.352, 5.22], [3.415, 0.221, 6.08], [10.412, 5.346, 11.786], [2.712, 8.859, 9.873], [9.588, 9.929, 8.084], [8.804, 3.594, 12.952], [7.132, 7.831, 11.706], [8.804, 0.66, 12.336], [7.849, 1.303, 7.834], [10.303, 8.498, 8.134], [2.657, 5.803, 8.394], [1.458, 5.759, 9.513], [7.112, 9.356, 7.452], [8.732, 4.411, 6.246], [4.313, 8.902, 7.631], [8.168, 8.371, 5.219], [0.962, 1.703, 9.321], [0.773, 9.622, 11.724], [8.261, 6.257, 13.355], [4.19, 2.051, 7.77], [7.878, 3.098, 5.754], [4.464, 10.006, 18.333], [4.514, 3.274, 19.84], [2.249, 6.077, 14.339], [0.972, 6.085, 20.132], [0.983, 4.324, 23.78], [2.748, 8.763, 17.965], [4.485, 4.324, 23.78], [0.984, 9.573, 23.781], [9.736, 1.914, 21.771], [2.677, 3.49, 18.052], [0.373, 7.352, 15.633], [7.984, 9.572, 23.78], [8.151, 10.136, 18.078], [4.47, 4.728, 18.335], [6.286, 7.137, 19.674], [4.486, 9.572, 23.781], [2.745, 7.463, 19.703], [6.235, 9.89, 21.961], [6.233, 1.916, 21.771], [9.736, 9.889, 21.96], [9.944, 8.74, 17.98], [8.018, 6.127, 20.137], [0.952, 4.787, 18.5], [2.734, 8.422, 23.352], [4.481, 7.132, 23.718], [4.487, 5.983, 20.127], [9.736, 3.173, 23.353], [2.763, 6.114, 18.243], [4.485, 5.757, 22.25], [7.987, 4.323, 23.781], [7.987, 7.131, 23.721], [4.486, 1.882, 23.728], [9.726, 7.371, 19.591], [2.734, 4.641, 21.962], [9.86, 6.055, 18.134], [2.838, 0.776, 18.129], [9.736, 4.637, 21.958], [6.235, 3.172, 23.354], [9.736, 8.421, 23.352], [7.996, 0.739, 20.019], [0.985, 7.131, 23.725], [4.486, 0.51, 22.255], [2.729, 7.168, 21.767], [4.528, 0.72, 20.067], [0.986, 1.882, 23.727], [1.027, 3.325, 19.987], [6.007, 2.19, 15.719], [1.09, 10.074, 18.365], [2.737, 1.92, 21.773], [7.73, 8.502, 19.166], [9.732, 2.214, 19.627], [2.735, 3.174, 23.356], [3.95, 2.448, 15.569], [1.028, 8.59, 19.843], [2.746, 2.16, 19.684], [6.236, 4.64, 21.963], [6.236, 7.165, 21.769], [6.241, 2.089, 19.558], [7.908, 3.238, 19.533], [5.841, 3.242, 17.68], [5.98, 0.345, 14.962], [7.986, 0.507, 22.254], [0.984, 5.759, 22.251], [1.039, 0.792, 20.062], [3.983, 4.93, 16.224], [7.985, 1.881, 23.723], [0.986, 0.509, 22.254], [6.103, 3.106, 13.986], [7.987, 5.756, 22.252], [9.738, 7.165, 21.769], [6.235, 8.422, 23.351], [2.736, 9.893, 21.964], [4.225, 4.553, 13.791], [5.303, 8.907, 16.694], [9.829, 1.617, 15.232], [3.99, 9.142, 14.562], [2.615, 3.507, 16.267], [4.658, 8.5, 19.622], [10.133, 8.842, 16.187], [3.306, 7.33, 16.09], [10.024, 3.428, 17.984], [5.607, 6.128, 13.165], [1.418, 2.417, 15.518], [6.26, 0.605, 17.995], [8.034, 4.535, 17.552], [2.554, 4.632, 11.621], [7.277, 2.461, 11.914], [3.484, 2.447, 12.637], [0.674, 1.19, 13.136], [0.898, 10.083, 16.154], [6.044, 6.015, 18.029], [2.672, 0.813, 14.33]]}, "structure_after_r2SCAN": {"cell_angstrom": [10.5, 10.5, 29.0], "elements": "Si O Si O O O O O O Si O O O O Si Si O Si O Si O O O O Si O Si Si O O Si O O Si Si Si O O O Si O Si O O O Si Si Si Si O O O O O O O O O O O Si Si O O Si O O Si O O O O Hf O O O O O O O O O O O Hf Hf Hf O Hf O O O O O Hf Hf O O Hf O Hf O O O Hf O O O O Hf Hf O O Hf O O O O Hf Hf O O Hf Hf O O Hf O O Hf O O O Hf Hf O O O Hf O Hf O Hf O La O La O Al O Al La O O O O La O La O O O O La", "tags": "11101010110010101110000110000110000010011010110111100110111000100001110011112122211211121222111221212222121122212221211121121112211112211221222211111111111111111111", "positions_angstrom": [[7.258, 7.278, 13.17], [10.459, 1.058, 10.344], [1.419, 8.5, 10.671], [9.895, 1.526, 6.147], [9.391, 10.14, 15.784], [2.95, 8.216, 5.425], [1.862, 7.208, 11.542], [3.954, 6.67, 8.85], [8.579, 3.027, 15.793], [10.673, 0.542, 11.933], [7.539, 0.433, 5.378], [5.524, 9.154, 5.35], [0.172, 8.169, 9.671], [8.316, 4.594, 7.79], [6.906, 8.003, 10.093], [4.426, 3.384, 8.673], [7.417, 8.61, 14.113], [7.175, 4.912, 8.954], [2.023, 2.428, 10.352], [0.412, 2.685, 6.69], [1.203, 8.597, 7.336], [1.874, 0.763, 8.314], [1.94, 2.366, 6.274], [7.503, 4.152, 10.33], [9.702, 5.134, 13.043], [10.326, 4.081, 6.125], [7.068, 9.426, 5.82], [8.041, 10.284, 8.42], [0.317, 2.795, 8.319], [5.355, 8.482, 10.025], [3.167, 3.102, 11.211], [9.375, 7.399, 7.37], [2.1, 6.208, 6.919], [9.219, 7.242, 5.753], [4.06, 9.236, 6.079], [2.875, 1.327, 7.124], [10.6, 1.093, 17.776], [3.12, 4.274, 8.344], [8.546, 5.795, 5.428], [1.49, 6.133, 14.878], [7.088, 6.599, 9.22], [1.636, 7.568, 6.146], [10.729, 5.31, 14.296], [5.764, 4.244, 8.319], [2.031, 5.211, 16.115], [6.371, 9.629, 14.86], [8.265, 1.59, 6.255], [4.069, 8.277, 9.092], [1.487, 5.711, 11.078], [4.503, 3.099, 10.264], [7.69, 9.492, 9.811], [0.289, 7.352, 5.22], [3.415, 0.221, 6.08], [10.528, 5.39, 11.655], [2.763, 8.906, 9.833], [9.588, 9.929, 8.084], [9.324, 3.582, 13.04], [7.304, 7.71, 11.618], [9.216, 0.731, 12.575], [7.849, 1.303, 7.834], [10.303, 8.498, 8.134], [2.657, 5.803, 8.394], [1.443, 5.778, 9.459], [7.112, 9.356, 7.452], [8.732, 4.411, 6.246], [4.313, 8.902, 7.631], [8.168, 8.371, 5.219], [1.011, 1.73, 9.32], [0.885, 9.576, 11.728], [8.494, 6.194, 13.324], [4.19, 2.051, 7.77], [7.878, 3.098, 5.754], [5.246, 10.27, 18.006], [5.268, 3.557, 19.539], [2.85, 6.268, 14.011], [1.778, 6.369, 19.782], [1.791, 4.601, 23.422], [3.572, 9.023, 17.597], [5.292, 4.601, 23.422], [1.792, 9.85, 23.422], [10.544, 2.192, 21.413], [3.42, 3.758, 17.755], [1.012, 7.629, 15.275], [8.792, 9.849, 23.422], [8.916, 10.42, 17.76], [5.212, 4.991, 18.026], [7.068, 7.416, 19.314], [5.293, 9.849, 23.422], [3.547, 7.732, 19.324], [7.043, 10.167, 21.602], [7.041, 2.194, 21.413], [10.543, 10.166, 21.602], [10.696, 9.028, 17.646], [8.798, 6.388, 19.764], [1.709, 5.059, 18.184], [3.541, 8.699, 22.993], [5.289, 7.409, 23.36], [5.281, 6.252, 19.778], [10.543, 3.45, 22.995], [3.569, 6.375, 17.876], [5.293, 6.034, 21.892], [8.794, 4.6, 23.423], [8.795, 7.408, 23.363], [5.294, 2.16, 23.369], [10.504, 7.657, 19.24], [3.542, 4.919, 21.604], [10.641, 6.354, 17.794], [3.621, 1.038, 17.787], [10.543, 4.914, 21.6], [7.043, 3.449, 22.996], [10.543, 8.699, 22.993], [8.79, 0.999, 19.671], [1.792, 7.408, 23.366], [5.294, 0.787, 21.897], [3.537, 7.445, 21.408], [5.323, 0.994, 19.722], [1.793, 2.159, 23.368], [1.799, 3.594, 19.671], [6.659, 2.485, 15.522], [1.886, 10.325, 18.008], [3.544, 2.197, 21.414], [8.516, 8.771, 18.838], [10.513, 2.481, 19.277], [3.542, 3.451, 22.997], [4.604, 2.553, 15.405], [1.828, 8.86, 19.473], [3.51, 2.42, 19.347], [7.044, 4.917, 21.604], [7.043, 7.442, 21.41], [7.004, 2.38, 19.234], [8.678, 3.498, 19.221], [6.576, 3.538, 17.41], [6.796, 0.677, 14.696], [8.794, 0.784, 21.895], [1.792, 6.036, 21.892], [1.829, 1.054, 19.709], [4.672, 5.056, 15.851], [8.792, 2.158, 23.364], [1.794, 0.787, 21.896], [6.604, 3.342, 13.71], [8.795, 6.034, 21.893], [10.546, 7.442, 21.41], [7.042, 8.7, 22.992], [3.544, 10.171, 21.605], [4.728, 4.67, 13.469], [6.194, 9.213, 16.454], [10.408, 1.951, 14.941], [4.824, 9.442, 14.344], [3.297, 3.712, 15.988], [5.455, 8.775, 19.298], [10.852, 9.129, 15.854], [4.194, 7.461, 15.632], [10.775, 3.716, 17.672], [5.851, 6.631, 13.612], [2.062, 2.707, 15.241], [7.036, 0.942, 17.644], [8.781, 4.861, 17.284], [2.681, 4.661, 11.524], [7.754, 2.463, 11.88], [3.749, 2.547, 12.577], [1.204, 1.267, 12.94], [1.676, 10.305, 15.839], [6.768, 6.306, 17.657], [3.236, 0.931, 14.248]]}, "run_times": ["melt and quench of 2 cells with the learned potential PET-MAD, 64 runs (164 atoms): 2,437 to 4,564 s each on 4 vCPUs (AMD EPYC, Intel Xeon).", "r²SCAN relaxation, 128 runs (164 atoms): 139 to 1,220 s each on 16 vCPUs (AMD EPYC, Intel Xeon).", "HSE06 single point, 4 runs (164 atoms): 522 to 1,167 s each on 16 vCPUs (AMD EPYC, Intel Xeon)."]}